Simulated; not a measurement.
{"subject": "Segregation of Sn in place of Al to the Σ3 (112)[1-10] symmetric tilt boundary of NiAl (CsCl type)", "series": ["Guests in place of Al at the Σ3 (112)[1-10] symmetric tilt boundary of NiAl (CsCl type), in which the guest changes", "Sn in place of Al at the grain boundaries of NiAl (CsCl type), in which the boundary changes"], "method": "Plane-wave PAW r²SCAN, at a cutoff of 480 eV, with no spin–orbit coupling, zero-point energy or entropy. The periodic cell has 176 sites and one guest for every 0.80 nm² of the boundary, 9.5 Å from its images. Its size is fixed, and its second boundary, whose atoms are held, is 13.0 Å away. The learned potential PET-MAD proposed forms at the boundary from 33 starts. r²SCAN relaxed 4 of those forms, mostly the likeliest to be lowest. The perfect crystal, in a cell of 128 sites, was searched likewise. Throughout, the perfect crystal included, the guest replaces one Al atom. It may prefer another sort of site, which isn't compared here. A guest beside a vacancy wasn't tried, and a large one may lie lower there. Relaxations ran to 0.015 eV/Å, looser than the program's default, on 5 k-points with a Gaussian smearing of 0.25 eV. Each energy is a single point on 29 k-points, at a smearing of 0.15 eV, with a search for lower electronic states, extrapolated to no smearing. In those the program solves a few k-points and interpolates to the rest, which isn't its default, and the search's trials take a coarser mesh. The other cells' meshes are about as dense. The other methods are such single points on r²SCAN's lowest structures, scaled to their own volume of NiAl: PBEsol (360 eV, lengths × 0.9993) and RPBE (360 eV, lengths × 1.0186). Neighbours are an element's atoms up to 1.25 times as far as its nearest. A Bader charge is left out where the program warned that the basins are ill-defined. A segregation energy is a form's energy less that of the guest's lowest form in the perfect crystal, so a negative one means that the boundary binds it. Whether the guest would dissolve or precipitate isn't tested.", "known_errors": "In our tests on 6 cases in conducting compounds, twice the area moved the lowest segregation energy by 0.03 eV on average (3% of the mean size, and at most 0.05 eV), and the change in the work of separation by 0.02 eV on average (2% of the mean size, and at most 0.03 eV). Harder searches on other potentials found a form over 0.05 eV lower, in the bulk or at the boundary, in 1 of 20 random cases, and on the faces in 1 of 20. The wider cells were of NiAl, RuAl and TiN, the searches were in those, ZrN and TaN, and neither had a silicide or an antisite.", "lab_check": "Too few measurements could be compared to pass or fail our segregation energies in conducting compounds. Against the only one, a loosely measured free energy in NiAl, r²SCAN bound the guest too strongly, by 438% of the measured size.", "clean_boundary": {"method": "r²SCAN", "crystal": "CsCl type", "sigma": 3, "disorientation_deg": 60.0, "energy_J_m2": 0.427, "excess_volume_A": 0.12, "work_of_separation_J_m2": 3.9, "roomiest_hole_radius_A": 1.81, "roomiest_hole_radius_in_the_bulk_A": 1.6, "repeat_in_coincidence_cells": 1, "found_by": "A search of 1,011 trials on interatomic potentials, ranked by the learned PET-MAD, varied the grains' slide, the boundary's number of atoms and its repeat, at the crystal's composition. r²SCAN relaxed the lowest candidates, and this is the lowest of those that ended soundly, or the simplest that ties with it."}, "in_the_perfect_crystal": [{"form": "in place of Al", "r²SCAN": {"site_without_the_guest": {"neighbours": "8 Ni at a mean 2.48 Å and 6 Al at a mean 2.86 Å", "Voronoi_volume_A3": 11.7}, "guest_to_neighbours_A": {"Ni": [2.56, 2.56, 2.56, 2.56, 2.56, 2.56, 2.56, 2.56], "Al": [2.91, 2.91, 2.91, 2.91, 2.91, 2.91]}, "guest_Voronoi_volume_A3": 12.8, "largest_move_of_the_host_A": 0.08, "guest_Bader_charge_e": 0.08}}], "at_the_boundary": [{"form": "in place of Al, on the plane (the roomiest site)", "such_places_per_nm2": 4.98, "r²SCAN": {"site_without_the_guest": {"neighbours": "8 Ni at a mean 2.51 Å and 6 Al at a mean 2.91 Å", "Voronoi_volume_A3": 12.3}, "guest_to_neighbours_A": {"Ni": [2.54, 2.55, 2.58, 2.58, 2.6, 2.6, 2.6, 2.6], "Al": [2.95, 2.95, 2.96, 2.96, 2.96, 2.96]}, "guest_Voronoi_volume_A3": 13.3, "largest_move_of_the_host_A": 0.09, "guest_Bader_charge_e": 0.13, "segregation_energy_eV": -0.32}}, {"form": "in place of Al, 1.3 Å from the plane", "such_places_per_nm2": 9.96, "r²SCAN": {"site_without_the_guest": {"neighbours": "7 Ni at a mean 2.48 Å and 6 Al at a mean 2.82 Å", "Voronoi_volume_A3": 12.1}, "guest_to_neighbours_A": {"Ni": [2.53, 2.54, 2.54, 2.55, 2.58, 2.61, 2.62], "Al": [2.66, 2.88, 2.88, 2.89, 2.97, 2.97]}, "guest_Voronoi_volume_A3": 13.2, "largest_move_of_the_host_A": 0.11, "guest_Bader_charge_e": -0.12, "segregation_energy_eV": -0.1}}, {"form": "in place of Al, 2.4 Å from the plane (the tightest site)", "such_places_per_nm2": 9.96, "r²SCAN": {"site_without_the_guest": {"neighbours": "8 Ni at a mean 2.48 Å and 6 Al at a mean 2.86 Å", "Voronoi_volume_A3": 11.7}, "guest_to_neighbours_A": {"Ni": [2.53, 2.53, 2.54, 2.56, 2.57, 2.57, 2.58, 2.6], "Al": [2.88, 2.88, 2.91, 2.91, 2.92, 2.95]}, "guest_Voronoi_volume_A3": 12.8, "largest_move_of_the_host_A": 0.09, "segregation_energy_eV": 0.0}}, {"form": "in place of Al, 3.6 Å from the plane", "such_places_per_nm2": 9.96, "r²SCAN": {"site_without_the_guest": {"neighbours": "8 Ni at a mean 2.48 Å and 6 Al at a mean 2.86 Å", "Voronoi_volume_A3": 11.7}, "guest_to_neighbours_A": {"Ni": [2.54, 2.55, 2.56, 2.56, 2.57, 2.57, 2.58, 2.58], "Al": [2.86, 2.9, 2.9, 2.91, 2.91, 2.91]}, "guest_Voronoi_volume_A3": 12.7, "largest_move_of_the_host_A": 0.1, "segregation_energy_eV": 0.03}}], "lowest_form": {"segregation_energy_eV": {"r²SCAN": -0.32, "PBEsol": -0.31, "RPBE": -0.31}, "agreement": "The methods agree on the sign. In r²SCAN, PBEsol and RPBE the boundary binds the guest. They span 0.01 eV, or 3% of the largest."}, "cohesion": {"method": "The cell is parted at a weak cut, though not the weakest, by 13 Å of vacuum, with a dipole correction, and relaxed. The change in the work of separation is the guest's energy on the faces less that in its lowest form at the boundary (Rice and Wang's measure), so a positive one strengthens it and a negative one embrittles it. This is ideal brittle parting, with no plasticity, and it matters only as far as the guest gathers there. r²SCAN relaxed 2 of the potential's forms on the faces.", "lab_check": "Too few measurements could be compared to pass or fail our changes to cohesion in conducting compounds. r²SCAN had the right sign for 0 of 2 guests that mechanical tests find to strengthen NiAl's boundaries, or for 2 of 2 with the guest left where the cut finds it. No other compound was checked.", "with_the_guest_in_its_lowest_form_on_or_just_under_either_face": {"form": "in place of Al, 0.5 Å beyond the outermost plane of a face that ends in Al and Ni", "r²SCAN": {"site_without_the_guest": {"neighbours": "5 Ni at a mean 2.47 Å and 3 Al at a mean 2.81 Å"}, "guest_off_that_site_A": 0.46, "guest_to_neighbours_A": {"Ni": [2.56, 2.62, 2.73, 2.73, 2.8], "Al": [2.98, 2.98, 3.26]}, "largest_move_of_the_host_A": 0.09, "guest_Bader_charge_e": 0.18, "change_in_work_function_eV": 0.1, "segregation_energy_eV": -2.04}, "change_in_work_of_separation_eV_per_guest": {"r²SCAN": -1.71, "PBEsol": -1.57, "RPBE": -1.65}, "at_this_coverage": {"r²SCAN": {"J_m2": -0.34, "percent_of_the_clean_work": -8.7}}, "agreement": "The methods agree on the sign. In r²SCAN, PBEsol and RPBE it lowers the work of this parting, which may not be the easiest. They span 0.14 eV, or 8% of the largest."}, "with_the_guest_left_where_that_cut_finds_it": "the same form"}, "structure": {"about": "The lowest form at the boundary, relaxed in r²SCAN, in Å, from the guest outwards. The boundary is normal to z.", "cell": [[8.1, 4.96, 0.0], [-8.1, 4.96, 0.0], [0.0, 0.0, 25.951]], "atoms": "Sn 0.00 0.00 0.00; Ni 0.00 2.54 0.00; Ni 0.00 -2.55 0.00; Ni 0.00 -0.85 2.44; Ni 0.00 -0.85 -2.44; Ni 2.07 0.88 1.30; Ni -2.08 0.88 1.30; Ni -2.07 0.88 -1.30; Ni 2.07 0.88 -1.30; Al 0.00 1.67 2.43; Al 0.00 1.67 -2.43; Al 2.05 -1.67 -1.33; Al 2.05 -1.67 1.33; Al -2.05 -1.67 -1.33; Al -2.05 -1.67 1.33; Al 4.05 0.00 0.00; Al -4.05 0.00 0.00; Al 0.00 -3.32 2.40; Al 0.00 -3.32 -2.40; Al 2.03 3.31 1.31; Al -2.03 3.31 1.31; Al 2.03 3.32 -1.31; Al -2.03 3.32 -1.31; Al 2.03 0.00 3.58; Al -2.03 0.00 3.58; Al -2.03 0.00 -3.58; Al 2.03 0.00 -3.59; Ni 4.06 2.47 0.00; Ni -4.06 2.47 0.00; Ni 4.05 -0.81 2.36; Ni -4.05 -0.80 -2.36; Ni 4.05 -0.80 -2.36; Ni -4.06 -0.81 2.36; Ni 0.00 4.14 2.36; Ni 0.00 4.14 -2.36; Ni 2.03 2.47 3.59; Ni 2.03 2.47 -3.59; Ni -2.03 2.47 -3.59; Ni -2.03 2.47 3.59; Ni 2.02 -2.50 3.60; Ni 2.02 -2.50 -3.60; Ni -2.02 -2.50 3.60; Ni -2.02 -2.50 -3.60; Ni 0.00 0.81 4.76; Ni 0.00 0.81 -4.76; Al 0.00 4.95 0.00; Al 4.06 1.66 2.40; Al -4.06 1.66 2.40; Al -4.06 1.66 -2.40; Al 4.06 1.66 -2.40; Al 0.00 -1.67 4.76; Al 0.00 -1.66 -4.76; Al 0.00 3.30 4.74; Al 0.00 3.30 -4.74; Ni 6.08 0.86 1.26; Ni -6.08 0.86 -1.27; Ni -6.08 0.86 1.26; Ni 6.08 0.86 -1.27; Ni 2.03 -0.84 5.90; Ni -2.03 -0.84 -5.90; Ni -2.03 -0.84 5.90; Ni 2.03 -0.84 -5.90; Ni -4.06 0.82 -4.75; Ni 4.06 0.82 4.75; Ni -4.06 0.82 4.75; Ni 4.06 0.82 -4.75; Ni 0.00 -4.15 4.75; Ni 0.00 -4.15 -4.75; Al 4.05 -1.65 4.74; Al -4.05 -1.65 4.74; Al -4.05 -1.65 -4.74; Al 4.05 -1.65 -4.74; Al 2.03 1.64 5.92; Al -2.03 1.64 5.92; Al -2.03 1.64 -5.92; Al 2.03 1.64 -5.92; Al 6.08 0.00 3.57; Al -6.08 0.00 -3.57; Al -6.08 0.00 3.57; Al 6.08 0.00 -3.57; Al 0.00 0.00 7.08; Al 0.00 0.00 -7.08; Al 2.02 -3.32 5.93; Al -2.02 -3.32 5.93; Al 2.02 -3.32 -5.93; Al -2.02 -3.32 -5.93; Ni 0.00 2.49 7.10; Ni 0.00 2.49 -7.10; Ni 0.00 -2.47 7.11; Ni 0.00 -2.47 -7.11; Al 4.05 0.00 7.07; Al -4.05 0.00 7.07; Al -4.05 0.00 -7.07; Al 4.05 0.00 -7.07; Ni 6.08 -0.84 5.89; Ni -6.08 -0.84 5.89; Ni -6.08 -0.84 -5.89; Ni 6.08 -0.84 -5.89; Ni 2.03 0.83 8.25; Ni -2.03 0.83 8.25; Ni 2.03 0.83 -8.25; Ni -2.03 0.83 -8.25; Ni 4.05 -2.47 7.10; Ni 4.05 -2.47 -7.10; Ni -4.05 -2.47 7.10; Ni -4.05 -2.47 -7.10; Al 0.00 4.96 7.08; Al 2.03 -1.66 8.26; Al -2.03 -1.66 -8.26; Al 2.03 -1.66 -8.26; Al -2.03 -1.66 8.26; Al 2.02 3.30 8.25; Al -2.02 3.30 8.25; Al -2.02 3.30 -8.26; Al 2.02 3.30 -8.26; Ni 0.00 -0.82 9.40; Ni 0.00 -0.82 -9.40; Al 0.00 1.64 9.42; Al 0.00 1.64 -9.42; Al 0.00 -3.32 -9.42; Al 0.00 -3.32 9.42; Ni -4.05 -0.82 9.40; Ni 4.05 -0.82 9.40; Ni -4.05 -0.82 -9.40; Ni 4.05 -0.82 -9.40; Ni 0.00 4.14 9.40; Ni 0.00 4.14 -9.40; Ni 6.08 0.83 8.25; Ni -6.08 0.83 8.25; Ni -6.08 0.83 -8.25; Ni 6.08 0.83 -8.25; Al -4.05 1.64 9.42; Al 4.05 1.64 9.42; Al -4.05 1.64 -9.42; Al 4.05 1.64 -9.42; Al -8.10 0.00 -7.08; Al 2.03 -0.01 10.59; Al -2.03 -0.01 10.60; Al 2.03 -0.01 -10.60; Al -2.02 -0.01 -10.60; Ni -2.02 2.46 10.62; Ni 2.02 2.46 10.62; Ni 2.02 2.46 -10.62; Ni -2.02 2.46 -10.62; Ni 2.03 -2.50 10.63; Ni 2.03 -2.50 -10.63; Ni -2.02 -2.50 10.63; Ni -2.03 -2.50 -10.63; Ni 0.00 0.78 -11.72; Ni 0.00 0.78 11.72; Al 0.00 -1.67 -11.67; Al 0.00 -1.67 11.67; Al 0.00 3.29 -11.67; Al 0.00 3.29 11.67; Al 6.07 -0.01 10.60; Al -6.08 -0.01 10.60; Al -6.07 -0.01 -10.60; Al 6.08 -0.01 -10.60; Ni -4.05 0.78 -11.72; Ni 4.05 0.78 -11.72; Ni -4.05 0.78 11.72; Ni 4.05 0.78 11.72; Ni 0.00 -4.18 -11.72; Ni 0.00 -4.18 11.72; Al -4.05 -1.67 -11.67; Al 4.05 -1.67 -11.67; Al -4.05 -1.67 11.67; Al 4.05 -1.67 11.67; Ni -2.02 -0.83 -12.98; Ni 2.03 -0.83 -12.98; Al -2.02 1.65 -12.98; Al 2.03 1.65 -12.98; Al -2.02 -3.31 -12.98; Al 2.03 -3.31 -12.98; Ni -6.07 -0.83 -12.98; Ni 6.08 -0.83 -12.98"}, "run_times": ["relaxations with the learned potential PET-MAD, which propose the guest's sites, 3 runs (128 to 176 atoms): 31 to 162 s each on 16 vCPUs (AMD EPYC, Intel Xeon).", "r²SCAN relaxation, 9 runs (128 to 176 atoms): 86 to 403 s each on 8 vCPUs (AMD EPYC).", "r²SCAN single point, with a search for lower electronic states, in the DFT code, 8 runs (128 to 176 atoms): 30 to 83 s each on one H200.", "PBEsol stresses of the perfect crystal, for its lattice, in the DFT code (2 atoms): 5 s on 16 vCPUs (AMD EPYC).", "PBEsol single point, with a search for lower electronic states, in the DFT code, 3 runs (128 to 176 atoms): 21 to 32 s each on one H200.", "PBEsol single point, with a search for lower electronic states, in the DFT code, 3 runs (128 to 176 atoms): 56 to 456 s each on 16 vCPUs (AMD EPYC).", "RPBE stresses of the perfect crystal, for its lattice, in the DFT code (2 atoms): 7 s on 16 vCPUs (AMD EPYC).", "RPBE single point, with a search for lower electronic states, in the DFT code, 3 runs (128 to 176 atoms): 20 to 30 s each on one H200.", "RPBE single point, with a search for lower electronic states, in the DFT code, 3 runs (128 to 176 atoms): 88 to 394 s each on 16 vCPUs (AMD EPYC).", "r²SCAN single point, with a search for lower electronic states, in the DFT code (176 atoms): 52 s on one H100.", "r²SCAN relaxation, 3 runs (176 atoms): 14 to 15 s each on one H200."]}